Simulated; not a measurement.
{"fragment": "O", "formula": "O", "covered_by": "N*, 19 in the cell, or 13.9 a nm²", "face": "γ-TiAl(110)", "about": "Part of a network of reactions for the thermal atomic layer deposition of TiAl on itself. The slab was cut from the crystal at rev-vdW-DF2's lattice (a = 2.808, c = 4.064 Å), and is 8.4 Å thick, with its lowest 57% of atoms held and Al outermost. Its indices are those of the usual four-atom cell, whose a is √2 times that one. In rev-vdW-DF2 it had the lowest surface energy, by only 1 to 3%, of 8 endings of 5 low-index faces that aren't polar, each in its smallest cell, at chemical potentials midway between those of the film's equilibria with its two neighbouring solids. In rev-vdW-DF2's tests of this slab with Cl, CO and an adatom, a finer k-mesh than the energies' moved an energy of adsorption by up to 0.02 eV (1.3%), a wider cell (where the site was the same) by 0.02 eV (1.4%), and more held layers by 0.09 eV (6.0%), where the percentages are of those energies' mean size. The film is taken to be this form of the crystal, though it may grow in another, or be amorphous. The clean slab has no moment in rev-vdW-DF2, but r²SCAN+rVV10 has a magnetic state that is 5 meV an atom lower, which isn't used.", "method": "Plane-wave PAW DFT in our DFT code. rev-vdW-DF2 made the structures and vibrations, from starts that learned potentials proposed, and r²SCAN+rVV10, optB88-vdW and RPBE are single points on those structures. optB88-vdW is close kin to rev-vdW-DF2, so their agreement shows little. RPBE has no dispersion, so it binds large fragments too weakly, to the slab and to each other. A star marks what is adsorbed. Energies are electronic, with no zero-point energy unless they say so. PET-MAD ran with D3 dispersion. The slab is Al48Ti36, with its lowest 48 atoms held, in a cell of 1.37 nm² by 22.5 Å, with a dipole correction. Its k-mesh is 2×2 shifted for structures and 3×3 for energies, which are extrapolated from a Gaussian smearing of 0.2 eV. Each energy had a search for lower electronic states. rev-vdW-DF2's also tested for a magnet, and the other methods have spin only where it found one. In a bond or a structure the slab's atoms are marked (s) and the layer's (l), and z is from the slab's highest atom under the layer alone. Atoms count as bonded within 1.22 times the sum of their covalent radii plus 0.1 Å, and hollows of different stacking aren't told apart. Wavenumbers are with the slab held still, so by the reduced mass the stretch of a bond to one of its atoms is too low, by up to about half where that atom is much the lighter. The layer is held still too, so the stretch of a heavy atom's bond to one of its light atoms can be several times too low. The layer's copies are spectators, and whatever the equation names is added to them. Every structure has that same count, which stay whole on the slab but are arranged anew, and its energy is taken against the layer alone, as its own search arranged it, which needn't be the lowest way. What is added can squeeze the spectators into the rest of a small cell, which can cost more than on a wide face at this coverage. Only a metal atom that is added, bare or in a complex, may bond to spectators, and not if one of its ligands is their like. Any other bond to one counts as another species, and so as another step. Whether such a layer would form, or last at a process's temperature, isn't tested here.", "the_layer_alone_in_rev-vdW-DF2": {"copies_by_their_bonds": {"N to 2 Al and 2 Ti": 7, "N to 2 Al and 1 Ti": 6, "N to 2 Al and 4 Ti": 3, "N to 3 Al and 2 Ti": 2, "N to 3 Al and 3 Ti": 1}, "copies_under_a_slab_atom": 13, "it_rebuilds_the_face": "It moves atoms of the slab by up to about 1.5 Å."}, "known_errors": ["Against 9 binding energies of H, O and small molecules on Ru, Rh and Ir, derived from measurements, the mean absolute error was 0.33 eV (29% of the mean size) in rev-vdW-DF2, 0.49 (43%) in r²SCAN+rVV10, 0.33 (29%) in optB88-vdW and 0.29 (25%) in RPBE. In rev-vdW-DF2, all of them were too strong. RPBE's error is mostly that of NH₃ and two alkanes, which it binds too weakly or not at all. In rev-vdW-DF2, 7 differences between them of over 0.2 eV (0.61 on average) were 25% off, and 100% had the right sign. So rev-vdW-DF2 missed our pass mark (0.2 eV and 25%, with differences under 50% off and 85% right in sign). Trends between faces are barely tested. No measured case had a halogen, a precursor or a large ligand, or was on Mo or a compound.", "That check is of clean faces. Among spectators only two values were checked, water's binding among O on Ru and CO's barrier to burning among O on Rh (with 0.44 of a layer, against the measured 0.5), and the mean absolute error was 0.18 eV (20% of the mean size) in rev-vdW-DF2, 0.33 (37%) in r²SCAN+rVV10, 0.18 (21%) in optB88-vdW and 0.27 (30%) in RPBE. These are too few for a pass.", "A lower arrangement may exist. A fragment that is no step's reactant has seldom had such a start.", "Of 161 random states and tops on covered faces, a search twice as long from another seed found one lower by over 0.1 eV for 29 (18%), by 1.12 eV at most, and only a higher one for 25. It found one for 1 of the 2 that had none.", "In 14 random cases with no spin in the narrower cells, VASP's r²SCAN+rVV10 gave the saddles' heights over their two ends within 0.008 eV of this program's on average (1.0% of their mean size), and 0.04 eV at worst."], "search": "The learned potential PET-MAD relaxed 124 starts, and then 128 changes to the lowest. Some were set aside, as two spectators came within bonding distance (27 starts); one of the slab's atoms left its site (12 starts). Another learned potential relaxed the lowest again. DFT relaxed 3 of the proposed structures.", "reaction": "H2O(g) → O* + H2(g)", "its_energy_eV": {"covered": {"rev-vdW-DF2": -2.74, "r²SCAN+rVV10": -3.01, "optB88-vdW": -2.9, "RPBE": -2.45, "range": "0.56 eV, 20% of their mean size (0.27 eV without RPBE)", "signs": "agree"}, "clean": {"rev-vdW-DF2": -2.06, "r²SCAN+rVV10": -2.08, "optB88-vdW": -2.23, "RPBE": -1.49}}, "rise_from_the_clean_face_eV": {"rev-vdW-DF2": -0.67, "r²SCAN+rVV10": -0.93, "optB88-vdW": -0.67, "RPBE": -0.96, "range": "0.29 eV, 36% of their mean size (0.26 eV without RPBE)", "signs": "agree"}, "in_rev-vdW-DF2": {"bonded": "O to 2 Al", "bonded_on_the_clean_face": "O to 2 Al and 2 Ti", "bonds_to_the_slab_Å": {"O1–Al(s)": [1.72, 1.72]}, "bader_charge_e": "not given, as its basins were doubtful", "work_function_eV": {"the_layer_alone": 3.84, "with_it": 4.03}, "wavenumbers_cm-1": "223 599 658", "to_the_nearest_spectators_Å": ["O1–N(l) 2.83", "O1–N(l) 3.05", "O1–N(l) 3.10"], "structure_Å": "O1 0.00 0.00 0.67; Al(s) 0.56 -1.50 0.03; Al(s) -0.70 0.64 -0.77; N(l) -0.53 -1.17 -1.85; N(l) 2.11 -1.47 -0.96; N(l) 0.33 1.47 -2.04"}, "doubts": ["Some of these results are doubtful; see the notes after them."], "notes_on_the_results": {"doubts": ["O*, with the layer, moves an atom of the slab by about 2.02 Å, so it doesn't simply lie on the face as that was cut.", "In rev-vdW-DF2 1 of 3 starts of O* didn't stay as they were. The lowest of those moved an atom of the surface by 2.5 Å, 0.10 eV below the given state, which may be short-lived."]}, "run_times": ["a search for a fragment's layers with the learned potential PET-MAD (108 atoms): 4,782 s on 16 vCPUs (AMD EPYC).", "anneals by molecular dynamics, and relaxations with a learned potential, and not DFT (103 atoms): 100 s on one shared H100.", "relaxations with a learned potential, and not DFT, 2 runs (103 to 104 atoms): 2 s each on one shared H100.", "rev-vdW-DF2 relaxation of a slab in our DFT code, 8 runs (103 to 104 atoms): 63 to 171 s each on 16 vCPUs (AMD EPYC, Intel Xeon).", "rev-vdW-DF2 single point on a slab in our DFT code, with a search for lower electronic states, 5 runs (103 to 104 atoms): 21 to 478 s each on 16 vCPUs (AMD EPYC, Intel Xeon).", "a search for a fragment's poses with the learned potential PET-MAD (85 atoms): 58 s on 16 vCPUs (AMD EPYC).", "a search for a fragment's poses among spectators with the learned potential PET-MAD (104 atoms): 1,946 s on 16 vCPUs (Intel Xeon).", "r²SCAN+rVV10 single point on a slab in our DFT code, with a search for lower electronic states, 3 runs (103 to 104 atoms): 120 to 218 s each on 16 vCPUs (AMD EPYC).", "optB88-vdW single point on a slab in our DFT code, with a search for lower electronic states, 3 runs (103 to 104 atoms): 53 to 87 s each on 16 vCPUs (AMD EPYC, Intel Xeon).", "RPBE single point on a slab in our DFT code, with a search for lower electronic states, 3 runs (103 to 104 atoms): 32 to 61 s each on 16 vCPUs (AMD EPYC).", "rev-vdW-DF2 force constants of an adsorbate by finite differences in our DFT code (104 atoms): 129 s on 16 vCPUs (Intel Xeon)."]}